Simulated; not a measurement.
{"material": "amorphous SiO₂/largely crystalline HfO₂ with an oxide layer of 75% Ti and 25% Ho", "family": "dipole layers between amorphous silica and largely crystalline hafnia", "design": {"dopant": "Ho", "codopant": "Ti", "share": 75}, "added_cations_1e14_per_cm2": {"Ho": 1.81, "Ti": 5.44}, "method": "Learned potentials made this structure. NEP89 quenched the two films, and PET-MAD relaxed them, and then, with every mass set to 25 u, melted the middle of the stack at 5000 K, held it at 3200 K for 4.5 ps, cooled it to 1400 K in 9 ps and then to 100 K, and relaxed it. r²SCAN in our DFT code at 500 eV (PAW, Γ point, dipole correction) then relaxed it for up to 12 steps, towards 0.12 eV/Å. Atoms tagged 0 stayed where the potentials put them, and those tagged 2 moved as one body. The undoped stacks' and crystalline oxides' values were calculated beforehand in our DFT code, with the same PAW files. A threshold shift is the vacuum step of a blank, which is the same stack with a layer of HfO₂, less this stack's. The learned potential is poor for open 4f shells, so it melted Y in place of Ho, and only the DFT relaxation tells the two apart. There Ho is trivalent, with its 4f electrons held in the core, so their levels are left out of the gap.", "check_against_measurements": "This method missed its check: for six elements, differences between mean shifts were 0.32 V off, where 0.25 was allowed and predicting no change gives 0.44. That supports a large change's direction, and not its size. The other quantities are unchecked. No measured shift was compared for Ho. Measured with Ti alone, in other stacks: about +0.25 V for 1 nm of its oxide (Maeng et al., Applied Physics Letters 96, 082905, 2010).", "limits": "There is no silicon channel, gate metal or fixed charge, and the layer was put at the interface by hand. The potentials have no explicit long-range electrostatics. PET-MAD's energies favour large dipoles more than r²SCAN's do, so it probably exaggerates differences between layers. The slab's free faces can set its gap. The melt's height is fixed by an assumed volume for each oxide, which the added thickness mostly repeats.", "note": "This is one small glass. Its step scatters from glass to glass by 0.6 to 1.2 V, depending on the layer, so only the mean of many is a prediction. A state's shares are as our DFT code divides it among the atoms, and another division would give other shares.", "caution": "Some of these results are doubtful; see the notes after them.", "zero_of_the_shifts": "The blank only adds HfO₂ to HfO₂, which should shift nothing, yet its vacuum step lies 0.26 ± 0.05 V from that of the stack with no layer, for an unknown cause. So the zero of these shifts is unsure by about that much, and those from the blank were mostly more negative than the measured ones. This layer's mean shift is negative from the blank and positive from the stack with no layer, so the calculation doesn't show which way it moves a threshold.", "threshold_shift_of_all_cells_V": {"mean": -0.212, "standard_error": 0.063, "cells": 127, "mean_from_the_stack_with_no_layer": 0.057}, "r2SCAN": {"vacuum_step_hafnia_less_silica_eV": -1.366, "slab_gap_eV": 3.575, "highest_filled_state_shares": {"O": 0.95, "Si": 0.01, "Hf": 0.01, "Ti": 0.02, "Ho": 0.01}, "lowest_empty_state_shares": {"O": 0.19, "Si": 0.0, "Hf": 0.04, "Ti": 0.77, "Ho": 0.0}, "threshold_shift_V": 0.311, "largest_force_left_eV_per_angstrom": 0.09, "dopants": {"Ho": {"effective_coordination_number": 6.21, "oxygen_bond_angstrom": 2.276, "share_of_its_oxygens_on_Si": 0.23, "share_of_its_oxygens_on_Hf": 0.62}, "Ti": {"effective_coordination_number": 4.34, "oxygen_bond_angstrom": 1.868, "share_of_its_oxygens_on_Si": 0.44, "share_of_its_oxygens_on_Hf": 0.48}}, "Si_O_Si_bridges": 41, "oxygens_on_one_Si": 14, "O_O_bonds": 0}, "structure_from_the_learned_potentials": {"cell_angstrom": [10.5, 10.5, 29.0], "elements": "O Si O O O Si Si Si Si O O Si O O Si O O Si O O O Si O O O O O Si Si Si O O O O O Si O Si O Si O O O Si Si O O O Si Si O O Si O Si O O O O O O Si O O Si O O O O O O Si Hf O O Hf O Hf O Hf O O Hf O Hf O O O O O Hf Hf Hf O O Hf O O O Hf O Hf O Hf O O O O Hf Hf Hf Hf O Hf O O O Hf O O O O O Hf O Hf O O O O Hf O O O O Hf O O O O O Hf O O O Ti Ti O O O O O Ti O O Ti Ti O O O Ho O Ho O O O Ti", "tags": "00010110100001111010110111100011010001011100000110011110100001100101011122221121112222111111222122112222111122111222211221212211111221112122221111111111111111111111111", "positions_angstrom": [[9.705, 2.914, 5.349], [5.353, 4.503, 6.76], [2.316, 9.972, 5.874], [7.317, 3.571, 10.793], [0.91, 6.389, 7.689], [2.744, 6.636, 15.184], [4.614, 9.999, 11.825], [0.956, 6.766, 6.09], [2.032, 8.569, 11.133], [6.154, 0.969, 7.955], [7.594, 1.298, 5.787], [10.492, 2.656, 8.499], [0.578, 3.699, 7.404], [7.776, 8.813, 10.041], [8.498, 2.479, 10.823], [1.765, 7.216, 10.199], [1.994, 9.931, 10.241], [9.18, 1.547, 6.126], [5.157, 10.263, 10.282], [6.654, 5.392, 6.38], [1.979, 2.956, 12.407], [3.564, 0.488, 15.609], [1.204, 1.643, 8.877], [4.575, 0.709, 16.845], [8.934, 9.56, 12.302], [4.137, 0.964, 12.353], [9.17, 2.301, 12.264], [7.882, 5.614, 7.386], [3.874, 9.891, 6.41], [2.011, 6.292, 8.875], [0.888, 8.578, 12.291], [6.452, 6.286, 10.06], [5.508, 2.968, 6.243], [3.109, 1.879, 14.889], [10.183, 0.298, 5.776], [0.75, 9.684, 6.339], [4.953, 0.424, 5.708], [7.751, 7.219, 9.708], [9.308, 1.839, 7.724], [3.979, 3.779, 9.438], [7.842, 0.975, 10.566], [2.803, 5.366, 16.176], [0.666, 5.363, 5.267], [6.073, 1.426, 6.39], [3.725, 6.947, 6.573], [9.153, 5.271, 6.541], [5.13, 4.514, 8.381], [2.573, 4.691, 9.279], [8.704, 5.928, 12.285], [10.303, 4.247, 6.082], [4.221, 5.457, 6.115], [9.738, 3.04, 9.872], [0.884, 0.089, 9.29], [10.106, 8.983, 14.731], [6.465, 4.633, 9.862], [3.804, 10.355, 7.974], [0.391, 1.318, 14.06], [2.442, 7.147, 5.637], [4.506, 8.368, 6.335], [0.769, 9.697, 7.972], [0.193, 8.203, 5.873], [8.591, 10.041, 10.771], [5.785, 9.395, 12.785], [7.91, 7.113, 8.036], [4.909, 0.551, 8.924], [3.508, 8.763, 11.777], [7.689, 4.542, 8.607], [4.142, 2.149, 9.219], [3.37, 6.848, 8.169], [2.175, 0.154, 16.465], [10.003, 10.343, 10.067], [10.004, 8.661, 13.135], [0.986, 6.652, 23.294], [0.977, 2.65, 21.726], [0.985, 5.176, 21.91], [4.483, 1.398, 23.307], [7.816, 6.442, 17.761], [0.912, 7.619, 19.508], [2.735, 5.502, 23.726], [4.335, 2.56, 19.612], [7.661, 0.965, 18.493], [1.026, 6.034, 18.167], [6.233, 4.062, 22.2], [6.235, 0.25, 23.733], [0.982, 1.395, 23.306], [7.981, 10.429, 21.912], [4.448, 3.746, 18.039], [2.98, 9.186, 20.152], [4.547, 8.859, 18.018], [7.876, 9.041, 18.012], [6.115, 10.161, 17.893], [9.65, 5.296, 17.927], [7.984, 6.651, 23.297], [4.48, 7.899, 21.719], [0.983, 10.43, 21.905], [2.917, 5.237, 18.17], [2.732, 2.692, 23.681], [7.979, 2.652, 21.721], [9.725, 3.874, 20.079], [7.886, 7.63, 19.573], [6.236, 7.941, 23.674], [7.983, 1.4, 23.305], [4.484, 10.426, 21.918], [2.733, 4.06, 22.205], [4.235, 6.926, 14.527], [10.118, 0.3, 16.971], [9.347, 7.123, 13.294], [2.107, 7.952, 15.9], [6.233, 9.313, 22.202], [9.732, 9.316, 22.191], [5.782, 5.442, 14.235], [4.6, 7.614, 19.634], [9.876, 1.321, 19.573], [4.484, 6.646, 23.302], [2.727, 7.944, 23.672], [9.726, 2.696, 23.683], [7.979, 7.901, 21.712], [0.89, 2.707, 19.592], [6.262, 9.002, 20.014], [9.734, 5.507, 23.724], [4.483, 5.175, 21.911], [2.77, 6.665, 19.728], [9.734, 7.947, 23.662], [6.222, 5.005, 18.022], [4.48, 2.648, 21.721], [2.732, 9.312, 22.197], [8.079, 3.88, 18.046], [2.467, 1.539, 19.085], [9.613, 6.524, 19.64], [6.231, 4.891, 16.024], [8.117, 2.619, 19.585], [9.735, 0.252, 23.722], [6.234, 5.5, 23.725], [9.672, 9.097, 19.981], [0.404, 3.748, 14.74], [3.1, 10.245, 18.445], [2.729, 0.25, 23.726], [6.302, 6.365, 19.806], [7.983, 5.179, 21.909], [0.986, 7.901, 21.708], [6.23, 2.693, 23.676], [9.732, 4.064, 22.206], [6.238, 3.504, 19.941], [2.64, 3.896, 20.007], [9.614, 5.838, 15.9], [0.24, 2.742, 13.082], [0.741, 9.062, 16.401], [7.283, 5.452, 12.842], [0.562, 3.472, 17.764], [6.699, 7.303, 14.544], [4.966, 4.244, 10.638], [4.966, 0.756, 19.264], [0.043, 5.484, 14.359], [4.603, 6.289, 18.011], [8.838, 6.528, 10.762], [3.56, 2.528, 13.155], [9.304, 10.34, 18.512], [1.629, 6.258, 14.041], [3.946, 9.762, 14.682], [4.622, 3.92, 13.539], [8.24, 7.866, 16.0], [1.378, 9.191, 18.3], [0.866, 1.988, 16.031], [10.072, 8.079, 17.284], [6.468, 9.472, 15.878], [9.872, 4.839, 12.677], [5.493, 8.715, 14.481]]}, "structure_after_r2SCAN": {"cell_angstrom": [10.5, 10.5, 29.0], "elements": "O Si O O O Si Si Si Si O O Si O O Si O O Si O O O Si O O O O O Si Si Si O O O O O Si O Si O Si O O O Si Si O O O Si Si O O Si O Si O O O O O O Si O O Si O O O O O O Si Hf O O Hf O Hf O Hf O O Hf O Hf O O O O O Hf Hf Hf O O Hf O O O Hf O Hf O Hf O O O O Hf Hf Hf Hf O Hf O O O Hf O O O O O Hf O Hf O O O O Hf O O O O Hf O O O O O Hf O O O Ti Ti O O O O O Ti O O Ti Ti O O O Ho O Ho O O O Ti", "tags": "00010110100001111010110111100011010001011100000110011110100001100101011122221121112222111111222122112222111122111222211221212211111221112122221111111111111111111111111", "positions_angstrom": [[9.705, 2.914, 5.349], [5.353, 4.503, 6.76], [2.316, 9.972, 5.874], [7.351, 3.541, 10.805], [0.91, 6.389, 7.689], [3.134, 6.76, 14.924], [4.828, 10.006, 11.762], [0.956, 6.766, 6.09], [2.213, 8.621, 11.063], [6.154, 0.969, 7.955], [7.594, 1.298, 5.787], [10.492, 2.656, 8.499], [0.578, 3.699, 7.404], [7.865, 8.824, 10.051], [8.579, 2.504, 10.877], [1.844, 7.253, 10.191], [2.137, 9.966, 10.155], [9.18, 1.547, 6.126], [5.285, 10.21, 10.198], [6.654, 5.392, 6.38], [2.298, 3.041, 12.163], [3.984, 0.638, 15.324], [1.204, 1.643, 8.877], [5.039, 0.915, 16.51], [9.063, 9.582, 12.305], [4.455, 1.021, 12.235], [9.342, 2.417, 12.281], [7.882, 5.614, 7.386], [3.874, 9.891, 6.41], [2.011, 6.292, 8.875], [1.106, 8.729, 12.233], [6.561, 6.28, 10.134], [5.508, 2.968, 6.243], [3.452, 2.018, 14.628], [10.183, 0.298, 5.776], [0.75, 9.684, 6.339], [4.953, 0.424, 5.708], [7.83, 7.236, 9.699], [9.308, 1.839, 7.724], [3.995, 3.782, 9.432], [7.945, 0.993, 10.644], [3.213, 5.521, 15.947], [0.666, 5.363, 5.267], [6.073, 1.426, 6.39], [3.725, 6.947, 6.573], [9.153, 5.271, 6.541], [5.13, 4.514, 8.381], [2.587, 4.694, 9.282], [9.046, 5.979, 12.137], [10.303, 4.247, 6.082], [4.221, 5.457, 6.115], [9.77, 3.079, 9.868], [0.948, 0.086, 9.279], [10.378, 9.078, 14.624], [6.524, 4.63, 9.896], [3.804, 10.355, 7.974], [0.759, 1.372, 13.85], [2.442, 7.147, 5.637], [4.506, 8.368, 6.335], [0.769, 9.697, 7.972], [0.193, 8.203, 5.873], [8.677, 10.048, 10.785], [6.09, 9.373, 12.571], [7.91, 7.113, 8.036], [4.909, 0.551, 8.924], [3.683, 8.809, 11.72], [7.689, 4.542, 8.607], [4.148, 2.143, 9.234], [3.37, 6.848, 8.169], [2.618, 0.284, 16.205], [10.1, 10.346, 10.1], [10.228, 8.742, 13.047], [1.45, 6.906, 23.012], [1.442, 2.904, 21.443], [1.45, 5.429, 21.628], [4.948, 1.652, 23.024], [8.25, 6.637, 17.52], [1.337, 7.792, 19.244], [3.2, 5.756, 23.444], [4.776, 2.772, 19.341], [8.101, 1.188, 18.24], [1.481, 6.151, 17.987], [6.698, 4.315, 21.918], [6.7, 0.504, 23.45], [1.447, 1.649, 23.023], [8.446, 10.683, 21.629], [4.896, 3.966, 17.792], [3.462, 9.453, 19.878], [5.007, 9.085, 17.734], [8.341, 9.255, 17.724], [6.567, 10.386, 17.586], [10.101, 5.49, 17.686], [8.449, 6.905, 23.014], [4.945, 8.153, 21.436], [1.448, 10.684, 21.622], [3.4, 5.46, 17.933], [3.197, 2.946, 23.398], [8.444, 2.905, 21.438], [10.189, 4.115, 19.792], [8.335, 7.852, 19.304], [6.701, 8.195, 23.391], [8.448, 1.654, 23.022], [4.949, 10.68, 21.635], [3.198, 4.314, 21.922], [4.639, 7.049, 14.32], [10.581, 0.431, 16.743], [9.677, 7.17, 13.151], [2.488, 8.079, 15.616], [6.698, 9.567, 21.919], [10.197, 9.57, 21.908], [6.159, 5.531, 14.079], [5.061, 7.856, 19.359], [10.329, 1.557, 19.317], [4.949, 6.9, 23.019], [3.192, 8.198, 23.389], [10.191, 2.95, 23.4], [8.444, 8.155, 21.429], [1.343, 2.942, 19.299], [6.726, 9.252, 19.728], [10.199, 5.76, 23.442], [4.948, 5.429, 21.628], [3.238, 6.913, 19.46], [10.199, 8.2, 23.379], [6.673, 5.192, 17.812], [4.945, 2.901, 21.439], [3.197, 9.566, 21.914], [8.532, 4.085, 17.791], [2.91, 1.775, 18.763], [10.042, 6.736, 19.414], [6.655, 4.98, 15.834], [8.578, 2.842, 19.318], [10.2, 0.506, 23.44], [6.699, 5.754, 23.442], [10.121, 9.331, 19.705], [0.802, 3.813, 14.486], [3.551, 10.464, 18.165], [3.194, 0.503, 23.443], [6.751, 6.603, 19.579], [8.448, 5.432, 21.626], [1.451, 8.155, 21.425], [6.695, 2.946, 23.393], [10.196, 4.317, 21.923], [6.692, 3.733, 19.66], [3.092, 4.125, 19.73], [10.064, 5.955, 15.654], [0.559, 2.788, 12.875], [1.153, 9.168, 16.212], [7.668, 5.448, 12.733], [0.952, 3.618, 17.46], [7.106, 7.381, 14.388], [5.001, 4.222, 10.634], [5.401, 0.986, 18.941], [0.458, 5.564, 14.114], [5.082, 6.518, 17.741], [9.039, 6.566, 10.614], [3.911, 2.67, 12.891], [9.722, 10.578, 18.283], [2.052, 6.332, 13.77], [4.351, 9.879, 14.44], [4.952, 4.038, 13.403], [8.651, 8.008, 15.799], [1.857, 9.338, 18.039], [1.312, 2.104, 15.785], [10.54, 8.123, 17.102], [6.905, 9.599, 15.622], [10.27, 4.936, 12.432], [5.887, 8.777, 14.303]]}, "notes_on_the_results": {"known_limit": "Where our DFT code holds a lanthanide's 4f shell in the core, it uses pslibrary's PAW files with an added f projector. That projector was set by agreement with VASP, so a repeat in VASP isn't wholly independent. "}, "run_times": ["melt and quench of 2 cells with the learned potential PET-MAD, 64 runs (167 atoms): 1,998 to 6,622 s each on 4 vCPUs (AMD EPYC, Intel Xeon).", "r²SCAN relaxation in our DFT code, 128 runs (167 atoms): 124 to 1,223 s each on 16 vCPUs (AMD EPYC, Intel Xeon).", "HSE06 single point in our DFT code, 4 runs (167 atoms): 518 to 1,206 s each on 16 vCPUs (AMD EPYC, Intel Xeon)."]}